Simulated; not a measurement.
{"formula": "MoO2(NO3)2", "space_group": "P2_1/c", "property": "Bader charges", "method": {"name": "r²SCAN+rVV10, with Bader's analysis of the density", "program": "our DFT code", "known_error": "In our tests on over 100 crystals, our DFT code's and VASP's mean charges of an element differed by 0.01 e in the median, and by about 0.3 e at most, in perchlorates, where our DFT code's match a calculation with all the electrons."}, "notes": ["Sites are numbered by element in the order of the structure's list, and are given only where an element's atoms differ by 0.05 e or more.", "A Bader charge is not an oxidation state: in a salt it's usually smaller, and in an alloy it also counts how the atoms share the space.", "Our own script averages the atoms' charges, and gives any maximum of the density on a bond between two like atoms of a non-metal or metalloid to those atoms.", "The remaining notes are on the crystal's structure and ground state.", "In a wide-gap oxide of Ti, V, Nb, Ta, Mo or W, the gap in r²SCAN+rVV10 is typically 0 to 15% below the measured edge of absorption, by our tests."], "values": {"mean_charges_e": {"Mo": 2.76, "N": 0.91, "O": -0.57}, "charges_of_unlike_sites_e": {"O1": -0.96, "O2": -0.54, "O3": -0.71, "O4": -0.56, "O5": -0.53, "O6": -0.55, "O7": -0.34, "O8": -0.37}, "mean_basin_volumes_Å3": {"Mo": 8.9, "N": 5.6, "O": 14.9}}, "structure": {"cell": {"a": 8.293, "b": 5.155, "c": 14.61, "beta": 111.8}, "sites": [["Mo", "4e", 0.0618, 0.141, 0.1714], ["N", "4e", 0.2234, 0.6689, 0.9571], ["N", "4e", 0.3541, 0.1283, 0.7736], ["O", "4e", 0.022, 0.6282, 0.733], ["O", "4e", 0.0757, 0.5519, 0.9286], ["O", "4e", 0.1359, 0.0098, 0.0898], ["O", "4e", 0.2092, 0.6103, 0.4113], ["O", "4e", 0.2403, 0.0321, 0.695], ["O", "4e", 0.3037, 0.149, 0.2947], ["O", "4e", 0.3536, 0.5878, 0.0159], ["O", "4e", 0.4872, 0.0265, 0.821]], "relaxed_in": "r²SCAN+rVV10", "starting_structure": "a calculated one from the Materials Project"}, "ground_state": {"method": "r²SCAN+rVV10", "program": "our DFT code", "energy_above_hull_meV_per_atom": 0, "magnetic_order": "none"}, "notes_on_the_results": {"notes": ["The basins leave out 4% of the cell, where the density is under 0.001 electrons per bohr³."]}, "run_times": {"this_property": ["Our DFT code, r²SCAN+rVV10 single point with Bader charges (44 atoms, 72 k-points): 37 s on 16 vCPUs (AMD EPYC)."]}}